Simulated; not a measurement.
{"formula": "Rb2VTeSe2", "space_group": "C2/m", "property": "band gap", "method": {"name": "HSE06, without phonons or spin–orbit coupling, but for the values that name the coupling", "program": "dft", "known_error": "In our tests on 44 magnetic insulators of 3d metals, HSE06 missed the measured gap, mostly an edge of absorption, by 0.7 eV on average, and was usually too wide."}, "notes": ["Whether the gap is direct is judged in the zone of the magnetic cell, which is twice as large as the crystal's primitive cell and folds its bands.", "HSE06 can open a false gap in a magnetic chalcogenide, pnictide or intermetallic compound of V, Cr, Fe, Co or Ni that is really a metal, or make a real gap far too wide: in one of our tests three times the measured one.", "That is with the moments along c, and is only an estimate, since a magnet's band edges may be other states in the two methods.", "The remaining notes are on the crystal's structure and ground state.", "r²SCAN+rVV10 can choose the wrong magnetic order, or give one to a crystal that really has none."], "values": {"band_gap_eV": 1.89, "gap_type": "indirect", "least_direct_gap_eV": 1.97, "band_gap_with_spin_orbit_eV": 1.89, "sizes_of_the_largest_moments_within_atomic_spheres_μB": {"V": 0.81}}, "structure": {"cell": {"a": 13.931, "b": 7.301, "c": 10.175, "beta": 125.41}, "sites": [["Rb", "4i", 0.0784, 0, 0.3589], ["Rb", "4i", 0.2786, 0, 0.1627], ["V", "4i", 0.3944, 0, 0.8387], ["Te", "4i", 0.3982, 0, 0.5958], ["Se", "4g", 0, 0.2424, 0], ["Se", "4i", 0.2087, 0, 0.7752]], "relaxed_in": "r²SCAN+rVV10", "starting_structure": "a calculated one from the Open Quantum Materials Database"}, "ground_state": {"method": "r²SCAN+rVV10", "program": "dft", "energy_above_hull_meV_per_atom": 27, "band_gap_eV": 0.75, "band_gap_with_spin_orbit_eV": 0.74, "magnetic_order": "antiferromagnetic"}, "notes_on_the_results": {"notes": ["Spin–orbit coupling doesn't change the gap in r²SCAN+rVV10 on this structure, and so is taken not to change HSE06's.", "The remaining notes are on the crystal's structure and ground state.", "The crystal's relaxation began in space group P-1 with 12 atoms in the primitive cell, and ended within 0.03 Å of the higher symmetry of space group C2/m."]}, "run_times": {"this_property": ["HSE06 single point with band energies (24 atoms, 12 k-points, bands at 6 k-points, spin-polarised): 2.4 min on 32 vCPUs (Intel Xeon)."]}}